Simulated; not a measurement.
{"formula": "Ta10Ga6N", "space_group": "P-31m", "property": "shifts of the vibrations at Γ with pressure", "method": {"name": "harmonic modes at Γ, from force constants by perturbation theory in r²SCAN, in cells with 2% less and more volume, with the shape and atoms relaxed", "program": "The DFT code, with our own scripts for the modes and their slopes", "known_error": "In our only test on a metal, Sb, the slope was nearly twice the measured one, while in 14 insulators without moments, half of 62 measured slopes, all under 10 cm⁻¹ per GPa, were met within 0.4."}, "notes": ["A Grüneisen parameter is −d ln ν/d ln V, and a slope is that times the frequency over the bulk modulus, both at zero pressure and 0 K.", "In our tests, two codes' Grüneisen parameters differed by up to 0.15 for lines above 170 cm⁻¹, and mostly by up to 0.4 for those from 90 to 150, and none under 90 was compared. For a line near 90 cm⁻¹ that pressure softens fast, they were −5.9 and −4.4.", "In our tests on 20 non-magnetic metals in r²SCAN, 1.5 times the k-points along each axis changed the highest line's Grüneisen parameter by 3% or less in 18, and by 10 and 14% in the other two.", "The k-points can move a metal's low modes far: in our tests a denser mesh raised one by half in one metal, and made a large imaginary one real in another.", "The values leave out spin–orbit coupling."], "caution": "Some of these results are doubtful; see the notes after them.", "values": {"highest_mode_slope_cm-1_per_GPa": 3.4, "highest_mode_gruneisen_parameter": 1.46, "least_gruneisen_parameter_of_modes_from_50_cm-1": 1.46, "modes": [{"frequency_cm-1": 60, "symmetry": "Eg", "allowed_in": "Raman", "gruneisen_parameter": 2.2, "slope_cm-1_per_GPa": 0.6, "kinetic_energy_and_motion": "Ta 78%, Ga 22%"}, {"frequency_cm-1": 95, "symmetry": "Eu", "allowed_in": "infrared", "gruneisen_parameter": 2.8, "slope_cm-1_per_GPa": 1.3, "kinetic_energy_and_motion": "Ta 88%; bends Ta₆N groups"}, {"frequency_cm-1": 97, "symmetry": "Eg", "allowed_in": "Raman", "gruneisen_parameter": 1.8, "slope_cm-1_per_GPa": 0.8, "kinetic_energy_and_motion": "Ta 82%, Ga 18%"}, {"frequency_cm-1": 105, "symmetry": "A2u", "allowed_in": "infrared", "gruneisen_parameter": 2.0, "slope_cm-1_per_GPa": 1.0, "kinetic_energy_and_motion": "Ta 93%"}, {"frequency_cm-1": 109, "symmetry": "A1g", "allowed_in": "Raman", "gruneisen_parameter": 2.6, "slope_cm-1_per_GPa": 1.4, "kinetic_energy_and_motion": "Ta 89%; bends Ta₆N groups"}, {"frequency_cm-1": 111, "symmetry": "Eu", "allowed_in": "infrared", "gruneisen_parameter": 1.9, "slope_cm-1_per_GPa": 1.0, "kinetic_energy_and_motion": "Ta 86%"}, {"frequency_cm-1": 117, "symmetry": "A2g", "allowed_in": "neither Raman nor infrared", "gruneisen_parameter": 1.5, "slope_cm-1_per_GPa": 0.8, "kinetic_energy_and_motion": "Ta 100%"}, {"frequency_cm-1": 118, "symmetry": "A2u", "allowed_in": "infrared", "gruneisen_parameter": 1.9, "slope_cm-1_per_GPa": 1.1, "kinetic_energy_and_motion": "Ta 87%; bends Ta₆N groups"}, {"frequency_cm-1": 121, "symmetry": "Eg", "allowed_in": "Raman", "gruneisen_parameter": 1.6, "slope_cm-1_per_GPa": 0.9, "kinetic_energy_and_motion": "Ta 85%"}, {"frequency_cm-1": 130, "symmetry": "A2g", "allowed_in": "neither Raman nor infrared", "gruneisen_parameter": 1.5, "slope_cm-1_per_GPa": 1.0, "kinetic_energy_and_motion": "Ta 88%; turns Ta₆N groups"}, {"frequency_cm-1": 130, "symmetry": "Eg", "allowed_in": "Raman", "gruneisen_parameter": 1.9, "slope_cm-1_per_GPa": 1.2, "kinetic_energy_and_motion": "Ta 91%"}, {"frequency_cm-1": 134, "symmetry": "A1u", "allowed_in": "neither Raman nor infrared", "gruneisen_parameter": 1.7, "slope_cm-1_per_GPa": 1.1, "kinetic_energy_and_motion": "Ta 92%; bends Ta₆N groups"}, {"frequency_cm-1": 143, "symmetry": "Eg", "allowed_in": "Raman", "gruneisen_parameter": 1.9, "slope_cm-1_per_GPa": 1.3, "kinetic_energy_and_motion": "Ta 93%"}, {"frequency_cm-1": 143, "symmetry": "Eu", "allowed_in": "infrared", "gruneisen_parameter": 1.7, "slope_cm-1_per_GPa": 1.2, "kinetic_energy_and_motion": "Ta 85%, Ga 15%; bends Ta₆N groups"}, {"frequency_cm-1": 148, "symmetry": "A1g", "allowed_in": "Raman", "gruneisen_parameter": 1.7, "slope_cm-1_per_GPa": 1.2, "kinetic_energy_and_motion": "Ta 88%; stretches Ta–N symmetrically"}, {"frequency_cm-1": 155, "symmetry": "Eu", "allowed_in": "infrared", "gruneisen_parameter": 1.5, "slope_cm-1_per_GPa": 1.1, "kinetic_energy_and_motion": "Ta 86%"}, {"frequency_cm-1": 185, "symmetry": "A2u", "allowed_in": "infrared", "gruneisen_parameter": 1.73, "slope_cm-1_per_GPa": 1.5, "kinetic_energy_and_motion": "Ga 75%, Ta 25%"}, {"frequency_cm-1": 186, "symmetry": "Eu", "allowed_in": "infrared", "gruneisen_parameter": 1.75, "slope_cm-1_per_GPa": 1.6, "kinetic_energy_and_motion": "Ga 65%, Ta 35%"}, {"frequency_cm-1": 190, "symmetry": "A1g", "allowed_in": "Raman", "gruneisen_parameter": 1.91, "slope_cm-1_per_GPa": 1.8, "kinetic_energy_and_motion": "Ga 88%"}, {"frequency_cm-1": 216, "symmetry": "Eg", "allowed_in": "Raman", "gruneisen_parameter": 1.82, "slope_cm-1_per_GPa": 1.9, "kinetic_energy_and_motion": "Ga 62%, Ta 38%"}, {"frequency_cm-1": 220, "symmetry": "A2u", "allowed_in": "infrared", "gruneisen_parameter": 1.68, "slope_cm-1_per_GPa": 1.8, "kinetic_energy_and_motion": "Ga 81%, Ta 19%"}, {"frequency_cm-1": 225, "symmetry": "A2g", "allowed_in": "neither Raman nor infrared", "gruneisen_parameter": 1.47, "slope_cm-1_per_GPa": 1.6, "kinetic_energy_and_motion": "Ta 69%, Ga 31%"}, {"frequency_cm-1": 226, "symmetry": "A1g", "allowed_in": "Raman", "gruneisen_parameter": 1.72, "slope_cm-1_per_GPa": 1.9, "kinetic_energy_and_motion": "Ga 89%"}, {"frequency_cm-1": 234, "symmetry": "Eu", "allowed_in": "infrared", "gruneisen_parameter": 1.68, "slope_cm-1_per_GPa": 1.9, "kinetic_energy_and_motion": "Ga 80%, Ta 20%"}, {"frequency_cm-1": 241, "symmetry": "Eg", "allowed_in": "Raman", "gruneisen_parameter": 1.64, "slope_cm-1_per_GPa": 1.9, "kinetic_energy_and_motion": "Ga 74%, Ta 26%"}, {"frequency_cm-1": 262, "symmetry": "A2u", "allowed_in": "infrared", "gruneisen_parameter": 1.76, "slope_cm-1_per_GPa": 2.2, "kinetic_energy_and_motion": "Ta 92%"}, {"frequency_cm-1": 265, "symmetry": "Eg", "allowed_in": "Raman", "gruneisen_parameter": 1.52, "slope_cm-1_per_GPa": 1.9, "kinetic_energy_and_motion": "Ga 94%"}, {"frequency_cm-1": 270, "symmetry": "A1u", "allowed_in": "neither Raman nor infrared", "gruneisen_parameter": 1.5, "slope_cm-1_per_GPa": 1.9, "kinetic_energy_and_motion": "Ga 92%"}, {"frequency_cm-1": 281, "symmetry": "Eu", "allowed_in": "infrared", "gruneisen_parameter": 1.55, "slope_cm-1_per_GPa": 2.1, "kinetic_energy_and_motion": "Ga 82%, Ta 18%"}, {"frequency_cm-1": 294, "symmetry": "A2g", "allowed_in": "neither Raman nor infrared", "gruneisen_parameter": 1.72, "slope_cm-1_per_GPa": 2.4, "kinetic_energy_and_motion": "Ga 57%, Ta 43%"}, {"frequency_cm-1": 471, "symmetry": "A2u", "allowed_in": "infrared", "gruneisen_parameter": 1.65, "slope_cm-1_per_GPa": 3.7, "kinetic_energy_and_motion": "N 96%; stretches Ta–N antisymmetrically"}, {"frequency_cm-1": 485, "symmetry": "Eu", "allowed_in": "infrared", "gruneisen_parameter": 1.46, "slope_cm-1_per_GPa": 3.4, "kinetic_energy_and_motion": "N 98%; stretches Ta–N antisymmetrically"}], "bulk_modulus_GPa": 208, "percent_change_of_axes_for_1_percent_of_volume": {"a": 0.32, "c": 0.35}}, "structure": {"cell": {"a": 7.675, "c": 5.238}, "sites": [["Ta", "2c", "1/3", "2/3", 0], ["Ta", "2d", "1/3", "2/3", 0.5], ["Ta", "6k", 0.2348, 0, 0.249], ["Ga", "6k", 0.4025, 0, 0.7455], ["N", "1a", 0, 0, 0]], "relaxed_in": "r²SCAN", "starting_structure": "a guess, made by putting other elements into another crystal's structure, and relaxing or resizing it with learned potentials"}, "ground_state": {"method": "r²SCAN", "program": "dft", "energy_above_hull_meV_per_atom": 0, "magnetic_order": "none"}, "notes_on_the_results": {"notes": ["If it's really a metal, free electrons largely hide the infrared lines.", "A separate calculation of its harmonic spectrum, by frozen waves, found no imaginary mode at its own wavevectors."]}, "run_times": {"this_property": ["r²SCAN relaxation in a fixed cell, 5 runs (17 atoms, 490 k-points): from 20 s (3 steps) to 1.9 min (4 steps) on 16 vCPUs, summing to 3.9 min.", "r²SCAN DFPT Γ-point phonons with their ground state, 3 runs (17 atoms, 490 k-points): 86 to 94 min each on 16 vCPUs (Intel Xeon), summing to 4.5 h.", "Together these used 73 vCPU-hours."]}}